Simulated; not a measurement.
{"formula": "Rb2PaF6", "space_group": "P4_2/mnm", "property": "band gap", "method": {"name": "HSE06, without phonons or spin–orbit coupling", "program": "dft", "known_error": "We have no test on such magnets, and in our tests on four magnetic dioxides of actinides HSE06 missed the measured gap by 0.3 eV on average."}, "notes": ["Spin–orbit coupling, which is left out, splits a partly filled f shell, and may change this gap markedly.", "The remaining notes are on the crystal's structure and ground state.", "Few compounds of Pa have been made, so a missing competing phase is likelier than usual.", "A partly filled 5f shell has several states in r²SCAN, and a calculation can end in one that is up to 0.1 eV per atom above the lowest, with another gap and another ranking of the magnetic orders.", "r²SCAN puts the filled 5f levels of protactinium too high and the empty ones too low, so the real gap may be much wider than r²SCAN's, as it was by 1.5 to 2 eV in our tests of three dioxides.", "r²SCAN can choose the wrong magnetic order, or give one to a crystal that really has none."], "caution": "The crystal's structure or ground state is in some doubt; see the notes after the results.", "structure": {"cell": {"a": 5.927, "c": 12.242}, "sites": [["Rb", "4e", 0, 0, 0.336], ["Pa", "2a", 0, 0, 0], ["F", "4f", 0.263, 0.263, 0], ["F", "8j", 0.325, 0.325, 0.3658]], "relaxed_in": "r²SCAN", "starting_structure": "a calculated one from the Open Quantum Materials Database"}, "values": {"band_gap_eV": 2.93, "gap_type": "direct", "valence_top_at": "Γ", "conduction_bottom_at": "Γ", "least_direct_gap_eV": 2.93, "band_gap_with_spin_orbit_eV": null, "sizes_of_the_largest_moments_within_atomic_spheres_μB": {"Pa": 0.79}}, "ground_state": {"method": "r²SCAN", "program": "dft", "energy_above_hull_meV_per_atom": 51, "band_gap_eV": 1.55, "band_gap_with_spin_orbit_eV": 1.37, "magnetic_order": "ferromagnetic", "kind_of_order_is_decided_in_this_method": false}, "notes_on_the_results": {"notes": ["Both edges belong to the majority spin.", "The valence bands are as high at Z, to within 0.01 eV.", "HSE06 with spin–orbit coupling isn't set up here for magnets. The change that the coupling makes in r²SCAN would leave a gap of 2.75 eV, but what it does to this partly filled shell there needn't hold in HSE06.", "The remaining notes are on the crystal's structure and ground state.", "The crystal lies 51 meV per atom above another structure of this formula, one built by analogy with a form of Rb₂ThF₆, in space group P-62m.", "The ground state's moments on protactinium are the spins alone, without the orbital moments that spin–orbit coupling brings. The real moments on protactinium, and their order, may be quite different, or they may vanish.", "The magnetic order is undecided, since the lowest states are too close to rank with confidence."]}, "run_times": {"this_property": ["HSE06 single point with band energies, 2 runs (18 atoms, 16 k-points, bands at 3 k-points, spin-polarised): 1.7 to 1.9 min each on 16 vCPUs (AMD EPYC).", "PBEsol+U single point, 2 runs (18 atoms, 8 k-points, spin-polarised): 14 to 16 s each on 4 vCPUs (Intel Xeon).", "PBEsol+U search for the lowest filling of the orbitals (18 atoms, 8 k-points, spin-polarised, light settings): 33 s on 4 vCPUs (Intel Xeon).", "Together these used 61 vCPU-minutes."]}}